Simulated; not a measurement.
{"formula": "HgIr(PO4)2", "space_group": "C2/m", "property": "band gap", "method": {"name": "HSE06, without phonons or spin–orbit coupling", "program": "The DFT code (and the DFT code for the ground state's spin–orbit coupling)", "known_error": "In our one test on a magnet of a 4d or 5d metal HSE06's gap was about 2 eV wider than the measured one, and in 44 magnetic insulators of 3d metals it missed by 0.7 eV on average."}, "notes": ["The least direct gap is taken within one spin.", "HSE06's band edges were sought on its k-mesh, at points where the ground state's bands lie at or near their edges, and where its own levels pointed to a narrower gap. So a place that symmetry doesn't fix is usually taken from those bands, and is only rough.", "HSE06 with spin–orbit coupling isn't set up here for magnets.", "Spin–orbit coupling, which is left out, may change this gap.", "An atomic sphere holds only a third to three quarters of a 4d or 5d ion's spin.", "Coordinates of k are in the reciprocal axes of the conventional cell.", "The remaining notes are on the crystal's structure and ground state.", "The ground state's two gaps alone don't show whether spin–orbit coupling has inverted the bands.", "Without a U, r²SCAN can turn an insulating oxide or halide with moments into a metal.", "The magnetic orders were compared without spin–orbit coupling, which is strong on Ir, and can change which is lowest.", "r²SCAN can give a metal moments that are too large, or that the real one lacks, and can choose the wrong order."], "caution": "Some of these results are doubtful; see the notes after them.", "structure": {"cell": {"a": 8.133, "b": 5.247, "c": 7.37, "beta": 96.37}, "sites": [["Hg", "2a", 0, 0, 0], ["Ir", "2c", 0, 0, 0.5], ["P", "4i", 0.3371, 0, 0.2939], ["O", "4i", 0.2351, 0, 0.4547], ["O", "4i", 0.2452, 0, 0.102], ["O", "8j", 0.0485, 0.2611, 0.6951]], "relaxed_in": "r²SCAN", "starting_structure": "a calculated one from the Alexandria database"}, "values": {"band_gap_eV": 1.22, "gap_type": "indirect", "valence_top_at": "near k = (0.89, 0.22, −0.11)", "conduction_bottom_at": "Γ", "least_direct_gap_eV": 1.43, "least_direct_gap_at": "near k = (0.68, 0.18, −0.13)", "band_gap_with_spin_orbit_eV": null, "sizes_of_the_largest_moments_within_atomic_spheres_μB": {"Ir": 0.51}}, "ground_state": {"method": "r²SCAN", "program": "The DFT code, and the DFT code for spin–orbit coupling, in r²SCAN's locally collinear form", "energy_above_hull_meV_per_atom": 28, "band_gap_eV": 0.0, "band_gap_with_spin_orbit_eV": 0.13, "magnetic_order": "ferromagnetic", "kind_of_order_is_decided_in_this_method": false}, "notes_on_the_results": {"notes": ["Both edges belong to the minority spin.", "HSE06 was started in more than one way, since it can stay in whichever state of an open shell it begins with.", "The run that is given began from a filling of the orbitals that a search in PBEsol+U had found, with a U on the d or f orbitals in its semilocal first stage alone.", "It ends 0.8 meV per atom below the state that HSE06 reaches from r²SCAN's moments alone, on the same structure.", "Its orbitals have less symmetry than the structure, which wasn't relaxed in that state.", "A distortion would probably widen the gap, and an edge may lie at only some of the k-points that the structure makes equivalent.", "Another state of the electrons lies only 0.8 meV per atom above this one in HSE06, and has a gap of about 0.7 eV, so the result hangs on a very small difference in energy.", "HSE06 can hold up moments and open a false gap in a compound of a 4d or 5d metal that is really a metal, as many ruthenates and molybdates are.", "The structure was relaxed as a metal's, since r²SCAN leaves it no gap.", "The remaining notes are on the crystal's structure and ground state.", "The magnetic order is undecided, since the lowest states are too close to rank with confidence.", "The ground state's Fermi level lies about 0.4 eV below a gap of about 1.6 eV, with 1 hole between them for every 12 atoms.", "The run with the coupling has a gap of 0.13 eV, and the ground state has none without it, where one under 0.05 eV counts as none. The spins' common axis was held where it started, and another may be lower in energy. The DFT code warned that the run with the coupling may be on a saddle point, so there may be a lower state.", "With spin–orbit coupling, Ir's spin density can point many ways within each atom, and r²SCAN has no unique form for that. The run with it takes the locally collinear form, which follows the spin's direction at each point. The gap and Ir's spin can depend strongly on that choice, and on the code. The projected form, which is the DFT code's default and takes only the spin along one axis, tends to give narrower gaps, and the multicollinear form wider ones. None is known to be the most accurate."]}, "run_times": {"this_property": ["HSE06 single point with band energies, 2 runs (12 atoms, 108 k-points, bands at 12 k-points, spin-polarised): 1.8 to 2.1 min each on 16 vCPUs (Intel Xeon).", "PBEsol+U single point, 3 runs (12 atoms, 18 k-points, spin-polarised): 11 to 12 s each on 4 vCPUs (Intel Xeon), summing to 34 s.", "PBEsol+U search for the lowest filling of the orbitals (12 atoms, 18 k-points, spin-polarised, light settings): 2.1 min on 4 vCPUs (Intel Xeon).", "PBEsol+U single point, 3 runs (12 atoms, 18 k-points, spin-polarised): 12 to 17 s each on 4 vCPUs (Intel Xeon), summing to 45 s.", "HSE06 single point with band energies, 3 runs (12 atoms, 108 k-points, spin-polarised): from 4.6 min (bands at 7 k-points) to 17 min (bands at 14 k-points) on 16 vCPUs (Intel Xeon), summing to 35 min.", "Together these used 11 vCPU-hours."]}}